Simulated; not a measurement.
{"formula": "Ta2Ga3Al4", "space_group": "C2/m", "property": "electric field gradients and quadrupole couplings", "method": {"name": "r²SCAN", "program": "dft", "known_error": "In our tests on 74 crystals, 83 quadrupole couplings of various elements lay typically 10% from the measured ones, and within 25% four times in five, though small ones can be far off."}, "notes": ["The gradients are for atoms at rest. Vzz is the tensor's principal value of largest size. A coupling is the size of eQVzz/h, for the isotope's tabulated quadrupole moment Q (Stone, IAEA, INDC(NDS)-0833, 2021). A site's number counts its element's sites in the structure's order.", "Spin–orbit coupling is left out, which can move the gradients at and beside Ta. In our tests it moved some heavy elements' by next to nothing, and Bi's in Bi₂Se₃ by over half."], "caution": "Some of these results are doubtful; see the notes after them.", "values": {"sites": {"Ta": {"Vzz_1e21_V_per_m2": -16.8, "asymmetry": 0.4, "isotope": "181Ta", "quadrupole_coupling_size_MHz": 1289, "highest_NQR_line_MHz": 272}, "Ga1": {"Vzz_1e21_V_per_m2": 13.7, "asymmetry": 0.0, "isotope": "69Ga", "quadrupole_coupling_size_MHz": 56.6, "highest_NQR_line_MHz": 28.3}, "Ga2": {"Vzz_1e21_V_per_m2": 7.95, "asymmetry": 0.94, "isotope": "69Ga", "quadrupole_coupling_size_MHz": 32.9, "highest_NQR_line_MHz": 18.7}, "Al1": {"Vzz_1e21_V_per_m2": 2.04, "asymmetry": 0.65, "Vzz_axis": "at 46° to its shortest bond (to Al)", "isotope": "27Al", "quadrupole_coupling_size_MHz": 7.22, "highest_NQR_line_MHz": 2.02}, "Al2": {"Vzz_1e21_V_per_m2": -0.85, "asymmetry": 0.71, "Vzz_axis": "towards a neighbouring Ta", "isotope": "27Al", "quadrupole_coupling_size_MHz": 3.02, "highest_NQR_line_MHz": 0.837}}}, "structure": {"cell": {"a": 9.374, "b": 3.737, "c": 8.764, "beta": 111.86}, "sites": [["Ta", "4i", 0.3463, 0, 0.7837], ["Ga", "2a", 0, 0, 0], ["Ga", "4i", 0.3257, 0, 0.4524], ["Al", "4i", 0.0153, 0, 0.6743], ["Al", "4i", 0.3269, 0, 0.1103]], "relaxed_in": "r²SCAN", "starting_structure": "a calculated one from the Alexandria database"}, "ground_state": {"method": "r²SCAN", "program": "dft", "energy_above_hull_meV_per_atom": 95, "magnetic_order": "none"}, "notes_on_the_results": {"notes": ["By Löwdin's projections, Al1's p orbital along the axis of Vzz holds 0.60 electrons, and the two across it 0.72 each on average; Al2's p orbital along the axis of Vzz holds 0.76 electrons, and the two across it 0.71 each on average. These counts move charge from anions to cations, so they compare only between sites with like neighbours, and to about 0.03 electron. In our tests an imbalance of under 0.2 electron followed the gradient poorly.", "At Ta, Ga1 and Ga2, a coarser mesh of k-points may change the gradient by up to a quarter, or by 0.04 × 10²¹ V/m² where it is small.", "Where the asymmetry is near 1, Vzz's sign and axis say little."]}, "run_times": {"this_property": ["r²SCAN single point with electric field gradients, 2 runs (9 atoms): 10 s (1,512 k-points) and 26 s (2,904 k-points) on 16 vCPUs.", "r²SCAN single point (9 atoms, 675 k-points): 15 s on 16 vCPUs (Intel Xeon).", "Together these used 14 vCPU-minutes."]}}